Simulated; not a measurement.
{"formula": "NiIrPt", "space_group": "P4/nmm", "property": "optical response and colour of a metal", "method": {"name": "r²SCAN", "program": "dft", "known_error": "In our tests on 21 metals, its reflectance near 633 nm missed the measured one by 4 percentage points in the median, but by 19 to 28 in copper, TiN and AuAl₂, and in an earlier test by 38 in VN."}, "notes": ["The spectrum is that of independent particles, without local fields or spin–orbit coupling. The free electrons' damping isn't calculated, but taken as 0.1 eV. The transitions between bands are smeared by 0.1 eV, and their lifetimes, which would smooth peaks and dips, are left out.", "A reflectance is a flat surface's at normal incidence, and the colour is that of its mirror reflection in daylight. They and ε are means over polarisations. The film is free-standing and has that mean ε, and the sunlight is AM1.5G. The sphere is far smaller than the wavelength, and a value for a range is a mean over photon energy.", "These are the figures of the magnetic order that is given, and can change much with that order. The plasma energy and colour can be far off if the moments are false.", "The lowest plasmon is taken as the first energy at which ε₁ rises through zero with an ε₂ under 2, or under 5 if that zero is sharp.", "The remaining notes are on the crystal's structure and ground state.", "r²SCAN can give a metal moments that are too large, or that the real one lacks, and can choose the wrong order."], "structure": {"origin_choice": 2, "cell": {"a": 2.712, "c": 10.971}, "sites": [["Ni", "2c", 0.25, 0.25, 0.2434], ["Ir", "2c", 0.25, 0.25, 0.9138], ["Pt", "2c", 0.25, 0.25, 0.595]], "relaxed_in": "r²SCAN", "starting_structure": "a calculated one from the Alexandria database"}, "values": {"unscreened_plasma_energy_of_free_electrons_eV": 6.12, "least_unscreened_plasma_energy_over_polarisations_eV": 5.2, "polarisation_of_plasmon_and_onset": "across c", "lowest_plasmon_eV": null, "interband_onset_eV": null, "reflectance_percent": {"450 nm": 70, "550 nm": 73, "633 nm": 75, "650 nm": 76}, "permittivity_at_633_nm": {"ε1": -22, "ε2": 26}, "interband_ε2": {"0.5 eV": 201, "0.75 eV": 109, "1 eV": 82, "1.25 eV": 50, "1.5 eV": 35, "2 eV": 25, "3 eV": 13, "5 eV": 5.3}, "plasmonic_quality_−ε1/ε2_at_633_nm": 0.82, "colour_CIELAB": {"L*": 89, "a*": 0, "b*": 2, "C*": 2}, "sunlight_absorbed_by_an_opaque_piece_percent": 22, "daylight_through_a_10_nm_film_percent": 15, "width_of_hyperbolic_range_eV": 0.0, "absorption_of_a_small_sphere_in_water_um2_per_um3": {"400 to 700 nm": 11, "700 to 1350 nm": 2.0}, "mean_interband_ε2_from_800_to_2500_nm": 86}, "ground_state": {"method": "r²SCAN", "program": "dft", "energy_above_hull_meV_per_atom": 59, "magnetic_order": "antiferromagnetic"}, "notes_on_the_results": {"notes": ["The free electrons' plasma energy is 6.12 eV (6.5 across c and 5.2 along c). The plasmon is given for light polarised across c, where the crystal conducts best. That polarisation's ε₁ first rises through zero at 7.81 eV, but with an ε₂ of 4.0 that is too damped to count as a plasmon. With such a loss a zero counts only if its width is under a fifth of its energy, and this one's width is more than that energy. That polarisation has no plasmon up to 24 eV.", "For light polarised across c, the ε₂ of the transitions between bands is already over 1 at 0.3 eV, the lowest energy that is looked at, so no onset is given.", "At 633 nm, depending on the polarisation, it reflects 76% across c and 73% along c, a contrast of 3 points.", "The absorption of a small sphere of it in water has no strong, clear peak between 0.5 and 5 eV, but rises to 97 μm² per μm³ by 5 eV. The sphere's plasmon needs ε₁ near −3.5 and a small ε₂.", "From 7.82 eV to 7.94 eV, ε₁ is negative for one polarisation and positive for another, and that is the widest of several such stretches. But to count as hyperbolic it has to be larger in size than ε₂ in both, and no such range is 0.05 eV wide. Within that stretch it comes nearest at 7.88 eV, where ε is 0.04 + 4.0i across c and −0.04 + 4.0i along c."]}, "run_times": {"this_property": ["r²SCAN single point with independent-particle optics (6 atoms, 1,014 k-points, 507-point k-mesh for the optics, 112 bands, k·p interpolation between the k-points, spin-polarised): 2.5 min on 4 vCPUs (AMD EPYC)."]}}